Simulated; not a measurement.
{"formula": "Tl4InI5", "space_group": "I4/m", "property": "refractive index and optical absorption", "method": {"name": "r²SCAN+rVV10 by independent particles, moved to HSE06's gap, without excitons, local fields, phonons or spin–orbit coupling", "program": "dft", "known_error": "In our tests on 54 crystals with direct gaps over 1.2 eV, it missed the refractive index measured below the gap by 3% on average, while Abbe numbers were about a quarter too high, and absorption near the edge was often only half the measured."}, "notes": ["If p, d or f levels of Tl and I form a band edge, spin–orbit coupling mixes them, which can brighten a weak or forbidden transition, though not one that parity forbids.", "The onsets share the error of HSE06's gap. In our tests on ten halides of Tl or Pb, HSE06 without spin–orbit coupling missed the measured gap by 0.3 eV on average, either way.", "In our tests on five halides of Tl or Pb, HSE06's gap with the coupling was 0.4 to 1.0 eV narrower than the measured one.", "Coordinates of k are in the reciprocal axes of the conventional cell.", "The remaining notes are on the crystal's structure and ground state.", "Without spin–orbit coupling, the gap in r²SCAN+rVV10 of a halide of Tl or Pb is typically about 10% too narrow.", "With spin–orbit coupling a gap in r²SCAN+rVV10 is usually too narrow, so it needn't be nearer the real one than the gap without."], "caution": "Some of these results are doubtful; see the notes after them.", "structure": {"cell": {"a": 10.975, "c": 6.941}, "sites": [["Tl", "8h", 0.1995, 0.4014, 0], ["In", "2a", 0, 0, 0], ["I", "2b", 0, 0, 0.5], ["I", "8h", 0.1, 0.7021, 0]], "relaxed_in": "r²SCAN+rVV10", "starting_structure": "a calculated one from the Alexandria database"}, "values": {"refractive_index_at_long_wavelengths": 2.45, "electronic_permittivity": 6.0, "refractive_index_at_589_nm": 2.71, "refractive_index_at_589_nm_by_polarisation": {"across c": 2.71, "along c": 2.72}, "birefringence_at_long_wavelengths": 0.003, "birefringence_at_589_nm": 0.014, "abbe_number": null, "onset_of_direct_absorption_at_1_per_μm_eV": 2.29, "onset_above_band_gap_eV": 0.08, "onset_of_direct_absorption_at_10_per_μm_eV": 3.29, "direct_absorption_at_589_nm_per_μm": 0, "efficiency_of_an_ideal_solar_cell_0.5_μm_thick_by_direct_absorption_percent": 15.6}, "ground_state": {"method": "r²SCAN+rVV10", "program": "dft", "energy_above_hull_meV_per_atom": 29, "magnetic_order": "none"}, "notes_on_the_results": {"notes": ["Every transition is moved up by 0.35 eV, which makes the least direct gap 2.21 eV, as in HSE06. That is also its band gap.", "The transition across r²SCAN+rVV10's least direct gap, at the zone-boundary point k = (0.5, 0, 0.5), is weak: its Kane energy 2|p|²/m is 0.76 eV, as a mean over polarisations (0.75 across c and 0.77 along c). The first transition at that point whose mean Kane energy is 1 eV or more lies 0.87 eV higher.", "The polarisations' onsets lie close together: their spread, from where one reaches 1 per μm to where all do, is 0.01 eV.", "Up to 9 eV, the mean ε₂, smoothed by 0.1 eV, has peaks of 16 at 4.6 eV, 3.5 at 7.5 eV and 3.7 at 8.4 eV.", "The mean index rises by 0.2411 from 656 to 486 nm, for an Abbe number of 7.1, which doesn't count, since the crystal absorbs at or near those wavelengths.", "Sunlight (AM1.5G) offers 10.5 mA/cm² above the band gap of 2.21 eV, of which a film 500 nm thick on a mirror, with no reflection at its front, absorbs 8.9. With only the radiative loss of a perfect absorber with that gap, a film's efficiency would be 15.6%.", "Spin–orbit coupling, which is left out, narrows the least direct gap by 0.28 eV, and may move the onsets by as much. The absorption at 589 nm could then be much stronger."]}, "run_times": {"this_property": ["HSE06 single point with band energies (10 atoms, 45 k-points, bands at 2 k-points): 51 s on 16 vCPUs (Intel Xeon).", "r²SCAN+rVV10 single point with independent-particle optics (10 atoms, 45 k-points, 145 bands, k·p interpolation between the k-points): 2.7 min on 4 vCPUs (Intel Xeon).", "r²SCAN+rVV10 single point with independent-particle optics (10 atoms, 45 k-points, 1 k-point for the optics, 23 empty bands): 59 s on 4 vCPUs (Intel Xeon).", "Together these used 28 vCPU-minutes."]}}